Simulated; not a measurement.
{"property": "capture of carriers at a defect's level", "host": "monoclinic HfO₂", "formula": "HfO2", "space_group": "P2_1/c", "defect": "Si on a site of Hf next to an interstitial Li", "symbol": "Si_Hf–Li_i", "level": "(+1/0)", "method": "Every value is calculated by DFT, and not measured, in our plane-wave PAW DFT code. Each is under its method's name: the screened hybrid HSE06; DD-r²SCAN, which is r²SCAN with a share of 1/ε∞ = 0.22 of unscreened exact exchange; the middle-range hybrid HISS; or plain r²SCAN, whose gap is too narrow. The cell has 144 sites, on r²SCAN's lattice, with one mean-value k-point and smooth cutoffs centred on 510 eV (HSE06 and HISS) and 540 eV (DD-r²SCAN and r²SCAN). Each charge's start came from a search of many sites, shapes and spins in r²SCAN and HSE06, on an earlier build. HSE06 relaxed those starts. To find two states that a downhill path joins, one charge's structure is then given the other charge and relaxed. Each method relaxed both states at those spins, and followed each along the line through the minima, with closed shells kept unpolarised. Lower electronic states were searched for at both minima's structures, and not at the other points. The points take a looser SCF tolerance than the default, which moved a test's energy by under 0.2 meV. Where the carrier leaves its orbital on the defect, the difference of the two curves is extended as a straight line. Levels have Kumagai and Oba's correction (Phys. Rev. B 89, 195205), and count from that method's own band edges. The ions beyond the cell are added, as a second vibration that a point charge displaces, to the relaxation energies, Huang–Rhys factors, light, barriers and cross-sections. Cross-sections follow Alkauskas, Yan and Van de Walle (Phys. Rev. B 90, 075202), on each method's anharmonic curves. All take HSE06's electron–phonon coupling with the bands within 26 meV of the edge, uncorrected for the cell's charge, and a point charge's Sommerfeld factor at HSE06's harmonic mean mass. That analysis is by our own code. There is no spin–orbit coupling, dispersion term, vibrational entropy or narrowing of the gap by vibrations.", "lab_check": {"result": "This kind missed most of the marks that were set before it was compared with measurements. Only its levels passed. The figures are HSE06's, mostly for Si, Ge and GaN, and no gate oxide or silicon nitride was checked.", "levels": "Passed in HSE06 and DD-r²SCAN, and missed in the other two. 55 of 57 were found, and missed by 0.13 eV on average (10% of the gap), and by up to 0.67. DD-r²SCAN's missed by 0.13, HISS's by 0.18 and r²SCAN's by 0.28. Differences within a host missed by 0.14 eV, which is 90% of their mean size, though those over 0.2 eV had the right sign in 93% of pairs. The only three in oxides (Ga₂O₃ and ZnO) were all about 0.4 eV too shallow (34 to 71% of their depth). HSE06's gaps of GaN and AlN are 8% too narrow, and the other hybrids' 5 to 16% too wide. Oxides' gaps may be further off.", "relaxation_energies": "Missed. 20 were too large by 0.17 eV on average (53% of the measured mean), as an offset and not a factor, and the other hybrids' were larger still. In GaN about 0.07 eV of that comes from how the measured ones are defined. Changes within a host were good to 28%, and those over 0.1 eV had the right sign in 96% of pairs. Ten phonon energies were 37% too low, largely as they leave out the ions beyond the cell.", "light": "Missed. All 16 energies were too low, by 0.45 eV on average (17%; DD-r²SCAN's missed by 12% and HISS's by 11%) and by up to 1.3 in ZnO, though changes over 0.2 eV within a host all had the right sign. Ten widths in GaN were within 11% on average, but their order was unreliable.", "cross_sections": "Missed badly. 30 of 44 got a value. The 16 that release under three times their relaxation energy were off by a median factor of 10, and by up to 10⁵. The other 14 were off by a median factor of about 6,000, and by up to 10¹⁰ or more, nearly all too low, as were all 7 at attractive centres.", "barriers": "Missed. The cross-sections' own had a value for only 11, which missed by 0.02 eV on average, or as much as their size. Of the 16 classical barriers on the curves, 8 were under 0.1 eV, and the rest were 0.12 to 2.3 eV. So a high barrier or a small cross-section here doesn't show that the real capture is slow."}, "known_error": "A random sample, of 69 levels of 25 defects, was repeated in HSE06 in a cell about twice as large, at one k-point. In gaps over 2 eV the levels moved by 0.3% of the gap on average, the relaxation energies by 1.5% of their mean and the barriers by 5% of theirs. In narrower gaps those were 1.3%, 7% and 27%, the last mostly in a few cases. Cross-sections typically moved under twofold, but at worst by over 10⁵ (in Ge). By the later, fuller set of those repeats, about one in nine distances between the minima, and one in seven Huang–Rhys factors, moved by 10% or more. Searching 26 crossings in all coordinates changed their barriers by about 20% of their mean, and lowered 5 by over 0.1 eV. In a small cell, VASP's HSE06 repeated 172 sums of the two relaxation energies to 0.3% of their mean in the wider gaps, and to 0.5% in the narrower. In one more it ended in another electronic state, and was 55% higher. A barrier that rests on an extended curve is rough. Searching 61 defects again, with three times the random moves, found a lower state at 7 of their 183 stable charges (4%).", "definitions": "Q is the mass-weighted distance along the straight line from the higher charge's minimum (x = 0) to the lower's (x = 1). A charge's relaxation energy is its energy at the other's structure above its own minimum. Its phonon energy is from the cell's curvature along Q about that minimum, and its Huang–Rhys factor counts the phonons in its relaxation. A barrier on the curves is the least classical energy at which the two states meet, with the carrier at its band's edge. Tunnelling or a crossing off the line can make a real activation energy far lower, and a repulsive centre's field adds to it. Marcus's is (released − λ)²/4λ, for the mean relaxation energy λ, where the two are within twofold. A capture is inverted if it releases more than the final charge's relaxation energy. Light's energies are vertical ones, between the level and that band's edge. They're given where they lie in the gap and both charges keep the carrier on the defect, and don't show that it glows. A width is at half height, for a Gaussian. It takes one vibration along the line for all those in the cell, and so is narrower than they would give wherever soft and stiff ones both take part. A cross-section is for direct capture by many phonons alone, into one final structure, and is the coefficient over √(3kT/m), with the density-of-states mass. It leaves out capture through excited or hydrogen-like states, other vibrations, Auger capture and light, so a real one can be far larger. The carrier is taken to be in its band, though many oxides trap holes by themselves. A host's atom between the sites, with an empty site beside it, has sometimes just swung aside by about 1 Å, with its bonds whole. A small v is a vacancy.", "notes_with_values_in_HSE06_unless_they_name_another_method": ["In this host HSE06 traps a hole with no defect, about 0.11 eV from its band's edge. So a defect binds one only by as much as its level is deeper than that.", "Some of these results are doubtful; see the notes after them."], "band_gap_eV": {"HSE06": 5.72, "DD-r²SCAN": 6.58, "HISS": 6.58, "r²SCAN": 4.59}, "level_above_valence_band_eV": {"HSE06": 4.2, "DD-r²SCAN": 4.76, "HISS": 5.0, "r²SCAN": 3.34}, "distance_between_the_minima_u½Å": {"HSE06": 8.13, "DD-r²SCAN": 7.65, "HISS": 7.62, "r²SCAN": 8.03}, "longest_move_of_an_atom_Å": {"HSE06": 0.86, "DD-r²SCAN": 0.88, "HISS": 0.89, "r²SCAN": 0.87}, "part_of_each_relaxation_energy_from_ions_beyond_the_cell_eV": 0.28, "states": [{"charge": 1, "net_spin_μB": 0, "structure_in_HSE06": "One Si lies 0.30 Å from a 7-fold site of Hf, with 5 O at 1.70 to 1.97 Å and 1 Li at 2.70 Å. One Li lies between the sites, with 5 O at 1.85 to 2.05 Å, 3 Hf at 2.55 to 2.73 Å and 1 Si at 2.70 Å. Those two atoms are 2.70 Å apart.", "relaxation_energy_eV": {"HSE06": 2.33, "DD-r²SCAN": 2.61, "HISS": 2.76, "r²SCAN": 2.13}, "phonon_energy_meV": {"HSE06": 38, "DD-r²SCAN": 51, "HISS": 52, "r²SCAN": 37}, "Huang_Rhys_factor": {"HSE06": 57.0, "DD-r²SCAN": 49.0, "HISS": 51.0, "r²SCAN": 53.0}}, {"charge": 0, "net_spin_μB": 1, "structure_in_HSE06": "One Si lies 0.77 Å from a 7-fold site of Hf, with 3 O at 1.63 to 1.66 Å and 1 Li at 2.35 Å. One Li lies between the sites, with 5 O at 1.89 to 2.21 Å, 1 Si at 2.35 Å and 4 Hf at 2.63 to 2.80 Å. Those two atoms are 2.35 Å apart.", "relaxation_is_a_rough_one_from_an_extended_curve_in": "HSE06, DD-r²SCAN, HISS and r²SCAN", "relaxation_energy_eV": {"HSE06": 2.88, "DD-r²SCAN": 3.06, "HISS": 3.25, "r²SCAN": 2.57}, "phonon_energy_meV": {"HSE06": 27, "DD-r²SCAN": 29, "HISS": 30, "r²SCAN": 26}, "Huang_Rhys_factor": {"HSE06": 100.0, "DD-r²SCAN": 99.0, "HISS": 100.0, "r²SCAN": 90.0}}], "electron_capture": {"reaction": "Si_Hf–Li_i(+1) + e⁻ → Si_Hf–Li_i(0)", "centre": "attractive", "energy_released_eV": {"HSE06": 1.52, "DD-r²SCAN": 1.82, "HISS": 1.58, "r²SCAN": 1.24}, "barrier_rests_on_an_extended_curve_in": "HSE06, DD-r²SCAN, HISS and r²SCAN", "barrier_on_the_curves_eV": {"DD-r²SCAN": "0.2 to 0.3, by where the extension begins"}, "Marcus's_barrier_eV": {"HSE06": 0.11, "DD-r²SCAN": 0.09, "HISS": 0.17, "r²SCAN": 0.13}, "absorbed_light_that_frees_the_carrier_eV": {"HSE06": 3.85, "DD-r²SCAN": 4.43, "HISS": 4.34, "r²SCAN": 3.37}, "doubts_on_the_cross_section": "An attractive centre often captures much faster through its hydrogen-like states.", "direct_multiphonon_cross_section_at_300_K_cm²": {"HSE06": 7.4e-19, "r²SCAN": 2.5e-19}, "in_HSE06": {"coupling_eV_per_u½Å": 0.017, "coupling_taken_at": "Si_Hf–Li_i(0)", "Sommerfeld_factor_at_300_K": 10.0, "coefficient_at_300_K_cm³_per_s": 7e-12, "cross_section_cm²": {"150 K": 6.4e-23, "450 K": 2.6e-17}, "its_activation_energy_near_300_K_eV": 0.27}}, "hole_capture": {"reaction": "Si_Hf–Li_i(0) + h⁺ → Si_Hf–Li_i(+1)", "centre": "neutral", "energy_released_eV": {"HSE06": 4.2, "DD-r²SCAN": 4.76, "HISS": 5.0, "r²SCAN": 3.34}, "barrier_on_the_curves_eV": {"DD-r²SCAN": "not found, as the level stops moving", "HISS": "not found, as the level stops moving"}, "Marcus's_barrier_eV": {"HSE06": 0.25, "DD-r²SCAN": 0.33, "HISS": 0.33, "r²SCAN": 0.11}, "emitted_light_eV": {"HSE06": 1.87, "DD-r²SCAN": 2.15, "HISS": 2.24, "r²SCAN": 1.22}, "its_width_at_0_K_eV": {"HSE06": 0.42, "DD-r²SCAN": 0.42, "HISS": 0.43, "r²SCAN": 0.42}, "doubts_on_the_cross_section": "The coupling along the line is very weak, as it is where symmetry forbids it, so other vibrations, or a band just past the edge, may carry the capture. In r²SCAN the curves cross close to the minimum at which the coupling was taken, where a coupling that is linear in the move vanishes, so the cross-section may be off tenfold or more, mostly by being too small.", "direct_multiphonon_cross_section_at_300_K_cm²": {"HSE06": "under 1e-24", "r²SCAN": 8.5e-23}, "in_HSE06": {"coupling_eV_per_u½Å": 0.0037, "coupling_taken_at": "Si_Hf–Li_i(0)", "Sommerfeld_factor_at_300_K": 1.0}}, "agreement_between_methods": {"the_level_lies": {"in the gap's upper half": "HSE06, DD-r²SCAN, HISS and r²SCAN"}, "the_lower_barrier_on_the_curves_is": {"the electron's": "HSE06 and r²SCAN"}, "the_electron's_capture_is": {"not inverted": "HSE06, DD-r²SCAN, HISS and r²SCAN"}, "the_hole's_capture_is": {"inverted": "HSE06, DD-r²SCAN, HISS and r²SCAN"}, "range_of_λ_among_the_hybrids_as_percent_of_its_mean": 14}, "atoms_in_HSE06": {"orbital_that_takes_the_carrier": "By Löwdin's projections at x = 0.5 and one k-point, which can make like atoms differ, it has 49% on Si1 (mostly s), 9% on O4 (mostly p) and 5% on O6 (mostly p), and 3% on the half of the atoms that is furthest from the defect.", "bonds_and_near_distances_that_change_most_Å_from_+1_to_0": ["O4–Si1 1.789 → 2.864", "O7–Li1 1.973 → 2.921", "O6–Si1 1.968 → 2.732", "Hf5–O4 2.907 → 2.147", "O9–Li1 2.892 → 2.209", "Si1–Li1 2.698 → 2.354"], "columns": "atom | place at x = 0, in Å from the defect's middle | move to x = 1, in Å | moments at x = 0 and 1, in μB | Bader charges likewise", "nearest_atoms": ["Si1 | -1.30 -0.05 -0.36 | -0.45 0.17 -0.08 | 0.00 0.53 | 3.27 2.49", "Li1 | 1.30 0.05 0.36 | -0.77 -0.24 -0.30 | 0.00 0.06 | 0.87 0.86", "O2 | -2.64 -1.14 -0.52 | -0.24 0.08 0.02 | 0.00 0.06 | -1.50 -1.54", "O3 | -1.76 0.50 -1.98 | -0.13 0.13 -0.04 | 0.00 0.05 | -1.48 -1.54", "O4 | -0.37 -1.06 0.79 | 0.11 -0.57 0.48 | 0.00 0.04 | -1.55 -1.39", "O5 | 2.36 -1.17 -0.54 | -0.07 0.09 0.10 | 0.00 0.00 | -1.40 -1.40", "O6 | 0.32 0.90 -0.97 | 0.32 0.22 -0.34 | 0.00 0.04 | -1.52 -1.42", "O7 | 2.80 1.32 0.51 | 0.12 0.12 -0.04 | 0.00 0.00 | -1.40 -1.36", "O8 | 0.33 1.20 1.68 | -0.11 -0.17 -0.18 | 0.00 0.03 | -1.38 -1.42", "Hf1 | 1.13 2.58 0.24 | 0.04 -0.07 -0.05 | 0.00 0.01 | 2.75 2.76", "O9 | 0.14 -1.76 -1.58 | 0.03 0.03 0.10 | 0.00 0.03 | -1.37 -1.38", "Hf2 | 0.73 -0.44 2.89 | 0.02 -0.10 -0.06 | 0.00 0.01 | 2.75 2.75", "O10 | 1.80 -1.95 2.02 | 0.19 -0.07 0.10 | 0.00 0.00 | -1.38 -1.36", "Hf3 | 1.10 -2.67 0.12 | 0.07 -0.06 0.09 | 0.00 0.01 | 2.77 2.76", "Hf4 | -0.63 2.05 -2.79 | 0.08 0.04 -0.05 | 0.00 0.01 | 2.78 2.78", "Hf5 | -1.54 -3.16 2.42 | 0.10 0.09 -0.06 | 0.00 0.01 | 2.74 2.77"]}, "curves_in_HSE06": {"columns": "x | Q in u½Å | the cell's energy in eV above its own minimum, of Si_Hf–Li_i(+1) | of Si_Hf–Li_i(0). Brackets mark a point that the curve leaves out, as one charge's electrons are changing their state there or before it, and a dash one that wasn't obtained.", "points": ["-0.35 | -2.86 | 2.672 | (4.165)", "-0.28 | -2.30 | 1.457 | (2.952)", "-0.20 | -1.66 | 0.634 | (2.130)", "-0.15 | -1.18 | 0.282 | (1.778)", "0.00 | 0.00 | 0.000 | (1.490)", "0.12 | 1.02 | 0.118 | (1.575)", "0.25 | 2.03 | 0.371 | (1.608)", "0.38 | 3.05 | 0.663 | 1.370", "0.50 | 4.06 | 0.950 | 0.995", "0.62 | 5.08 | 1.218 | 0.616", "0.75 | 6.10 | 1.473 | 0.298", "0.88 | 7.11 | 1.738 | 0.081", "1.00 | 8.13 | 2.045 | 0.000", "1.17 | 9.50 | 2.599 | 0.174", "1.31 | 10.63 | 3.261 | 0.629", "1.44 | 11.75 | 4.187 | 1.430", "1.58 | 12.85 | 5.452 | 2.634"]}, "host_crystal": {"primitive_cell_Å": ["5.1136 0.0000 -0.0068", "0.0000 5.1816 0.0000", "-0.8647 0.0000 5.2237"], "supercell_matrix": [[-1, 2, -1], [1, 2, 1], [2, -1, -1]], "nearest_image_Å": 12.4, "means_over_directions_in_r²SCAN": {"optical_permittivity": 4.55, "static_permittivity": 17.6, "mean_longitudinal_optical_phonon_meV": 83}, "masses_of_one_band_and_valley_in_HSE06": {"electron": {"density_of_states": 1.6, "harmonic_mean": 1.3}, "hole": {"density_of_states": 3.1, "harmonic_mean": 2.7}}}, "notes_on_the_results": {"notes_with_values_in_HSE06_unless_they_name_another_method": ["This Si_Hf–Li_i(+1) lies 0.52 eV above the lowest that was found at that charge, and so is metastable. The level between the two charges' lowest states is at 4.72 eV from the valence band's edge.", "Si_Hf–Li_i(0) is never the lowest charge (a negative U), by at least 0.15 eV: +1 and -1 are equal at 4.57 eV from the valence band's edge.", "In HSE06, DD-r²SCAN, HISS and r²SCAN an atom moves by over 0.6 Å, so one straight vibration describes the change only roughly.", "In DD-r²SCAN and HISS an atom ended over 0.25 Å from its start, so the values are for another structure than HSE06's.", "In DD-r²SCAN and HISS the level stops moving along the line before it reaches the valence band. An excited state, which an extended curve may follow, or other motions could still take it there, so this doesn't show that holes are captured slowly.", "In DD-r²SCAN the curves leave out one or more points at or between the minima, from where the energy or slope breaks from their trend, so barriers beyond that are less sure.", "In HISS the carrier changes its orbital on the defect between the minima. The curves keep to one orbital, so barriers beyond that change are less sure."]}, "run_times": ["HSE06 relaxation and search for lower electronic states in our DFT code, 4 runs (145 atoms): 30 to 40 s each on one H100.", "HSE06 in our DFT code: both charges' relaxations, the points of both curves, and the searches for lower electronic states (145 atoms): 325 s on one H100.", "HSE06 relaxation of the perfect supercell, and band edges in the primitive cell, in our DFT code (144 atoms): 19 s on one H200.", "HSE06 electron–phonon couplings with the band edges in our DFT code (145 atoms): 129 s on one H100.", "DD-r²SCAN in our DFT code: both charges' relaxations, the points of both curves, and the searches for lower electronic states (145 atoms): 352 s on one H100.", "DD-r²SCAN relaxation of the perfect supercell, and band edges in the primitive cell, in our DFT code (144 atoms): 17 s on one H200.", "HISS in our DFT code: both charges' relaxations, the points of both curves, and the searches for lower electronic states (145 atoms): 431 s on one H100.", "HISS relaxation of the perfect supercell, and band edges in the primitive cell, in our DFT code (144 atoms): 49 s on one H200.", "r²SCAN in our DFT code: both charges' relaxations, the points of both curves, and the searches for lower electronic states (145 atoms): 1,858 s on 32 vCPUs (AMD EPYC 9755).", "r²SCAN relaxation of the perfect supercell, and band edges in the primitive cell, in our DFT code (144 atoms): 20 s on 32 vCPUs (AMD EPYC)."]}